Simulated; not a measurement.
{"formula": "Al2SiO4F2", "space_group": "Pnma", "property": "refractive index and optical absorption", "method": {"name": "r²SCAN by independent particles, moved to HSE06's gap, without excitons, local fields, phonons or spin–orbit coupling", "program": "dft", "known_error": "In our tests on 54 crystals with direct gaps over 1.2 eV, it missed the refractive index measured below the gap by 3% on average, while Abbe numbers were about a quarter too high, and absorption near the edge was often only half the measured."}, "notes": ["The onsets share the error of HSE06's gap. In our tests on 19 crystals other than halides to which it gave over 6 eV, HSE06 missed the measured gap, mostly an edge of absorption, by 0.65 eV on average, and was usually too narrow.", "The remaining notes are on the crystal's structure and ground state.", "The gap in r²SCAN is typically 20 to 30% too narrow, by our tests."], "structure": {"cell": {"a": 8.796, "b": 8.392, "c": 4.652}, "sites": [["Al", "8d", 0.1306, 0.0829, 0.0965], ["Si", "4c", 0.4402, 0.25, 0.8976], ["O", "4c", 0.0317, 0.25, 0.296], ["O", "4c", 0.2559, 0.25, 0.9578], ["O", "8d", 0.0108, 0.5922, 0.2108], ["F", "8d", 0.2476, 0.5569, 0.9022]], "relaxed_in": "r²SCAN", "starting_structure": "a measured one from the Crystallography Open Database"}, "values": {"refractive_index_at_long_wavelengths": 1.58, "electronic_permittivity": 2.49, "refractive_index_at_589_nm": 1.59, "refractive_index_at_589_nm_by_polarisation": {"along a": 1.58, "along b": 1.59, "along c": 1.58}, "birefringence_at_long_wavelengths": 0.014, "birefringence_at_589_nm": 0.014, "abbe_number": 110, "onset_of_direct_absorption_at_1_per_μm_eV": 9.03, "onset_above_band_gap_eV": 0.94, "onset_of_direct_absorption_at_10_per_μm_eV": 9.57, "direct_absorption_at_589_nm_per_μm": 0, "efficiency_of_an_ideal_solar_cell_0.5_μm_thick_by_direct_absorption_percent": 0.0}, "measured": ["Measured: refractive index 1.61 (topaz, mean of principal indices).", "Measured: refractive index 1.62 (topaz, at 589 nm, mean index).", "Measured: refractive index 1.62 (topaz, single crystal, at 589 nm).", "Measured: refractive index 1.622 (topaz, single crystal, at 589 nm, mean of the principal indices).", "Measured: refractive index 1.61 (topaz, at 589 nm, colourless).", "Measured: refractive index 1.62 (topaz, at 589 nm, colorless gem).", "Measured: size of the birefringence 0.01 (topaz, at 589 nm).", "Measured: size of the birefringence 0.008 (topaz, single crystal, at 589 nm, pale pink gem, some OH for F)."], "ground_state": {"method": "r²SCAN", "program": "dft", "energy_above_hull_meV_per_atom": 0, "magnetic_order": "none"}, "notes_on_the_results": {"notes": ["Every transition is moved up by 1.15 eV, which makes the least direct gap 8.08 eV, as in HSE06. That is also its band gap.", "The transition across r²SCAN's least direct gap, at Γ, is weak: its Kane energy 2|p|²/m is 0.25 eV, as a mean over polarisations (0.00 along a, 0.00 along b and 0.74 along c). The first transition at that point whose mean Kane energy is 1 eV or more lies 0.96 eV higher.", "Direct absorption that is under 1 per μm, but can still matter in a thick piece, begins at the least direct gap of 8.08 eV.", "Some polarisation reaches 1 per μm at 8.91 eV, and at 9.18 eV all of them do, a spread of 0.27 eV. By axis, it is first reached at 9.18 eV along a, 8.95 eV along b and 8.91 eV along c.", "Up to 15 eV, the mean ε₂, smoothed, has a peak of 2.8 at 12.8 eV."]}, "run_times": {"this_property": ["HSE06 single point (36 atoms, 16 k-points): 30 s on 16 vCPUs (AMD EPYC).", "r²SCAN single point with independent-particle optics, 2 runs (36 atoms, 54 k-points): 40 s (1 k-point for the optics, 67 empty bands) and 21 min (96 empty bands) on 4 vCPUs (Intel Xeon).", "Together these used 96 vCPU-minutes."]}}